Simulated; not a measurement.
{"formula": "Zn4MnS5", "space_group": "Cm", "property": "relaxed structure and formation energy", "method": {"name": "r²SCAN", "program": "dft", "known_error": "On compounds other than oxides and halides in our tests, it missed measured formation enthalpies by 0.06 eV per atom and volumes by 1.6% on average. Its competing phases and elements may have used any of our builds. Put on one zero, their energies agreed within 0.13 meV per atom in nine of ten, but about one magnetic run in fifty ended in another state."}, "notes": ["A learned potential took the relaxation's first steps, and DFT finished it. No distortion of lower symmetry was looked for, except any that an order of spins or orbitals brings, so the crystal may be unstable against one.", "The hull is built from a list of measured and predicted phases of these elements, in the same method. Most of those were relaxed by a learned potential and then loosely by DFT, which in a few left the potential's cell as it was.", "In our tests the cohesive energies of 22 transition metals missed by 0.4 eV per atom on average, and a compound carries its elements' errors in proportion.", "A label such as Zn1 counts that element's sites, in the structure's order.", "The formation energy is relative to hcp Zn, antiferromagnetic δ-Mn (lower in r²SCAN than its usual form) and orthorhombic S₈.", "Its gap is called direct or indirect in the zone of the magnetic cell, which is twice as large as the crystal's primitive cell and folds its bands.", "r²SCAN can choose the wrong magnetic order, or give one to a crystal that really has none."], "caution": "Some of these results are doubtful; see the notes after them.", "structure": {"cell": {"a": 12.731, "b": 3.821, "c": 9.411, "beta": 119.36}, "sites": [["Zn", "2a", 0, 0, 0], ["Zn", "2a", 0.1998, 0, 0.7963], ["Zn", "2a", 0.403, 0, 0.606], ["Zn", "2a", 0.6042, 0, 0.4028], ["Mn", "2a", 0.8016, 0, 0.2006], ["S", "2a", 0.0068, 0, 0.2525], ["S", "2a", 0.1969, 0, 0.0427], ["S", "2a", 0.4002, 0, 0.8524], ["S", "2a", 0.6003, 0, 0.6488], ["S", "2a", 0.804, 0, 0.4582]], "relaxed_in": "r²SCAN", "before_relaxation": {"source": "a guess, made by putting other elements into another crystal's structure, and relaxing or resizing it with learned potentials", "space_group": "Cm", "cell": {"a": 12.73, "b": 3.834, "c": 9.412, "beta": 119.37}, "sites": [["Zn", "2a", 0, 0, 0], ["Zn", "2a", 0.1985, 0, 0.7957], ["Zn", "2a", 0.4031, 0, 0.6077], ["Zn", "2a", 0.605, 0, 0.4032], ["Mn", "2a", 0.8027, 0, 0.2019], ["S", "2a", 0.008, 0, 0.2535], ["S", "2a", 0.196, 0, 0.0415], ["S", "2a", 0.3997, 0, 0.8535], ["S", "2a", 0.5998, 0, 0.6483], ["S", "2a", 0.8049, 0, 0.4596]]}}, "values": {"formation_energy_eV_per_atom": -1.001, "energy_above_hull_meV_per_atom": 9, "cohesive_energy_eV_per_atom": 3.39, "band_gap_eV": 2.58, "gap_is_direct": true, "least_direct_gap_eV": 2.58, "density_g_per_cm3": 3.97, "volume_Å3_per_atom": 19.95, "magnetic_order": "antiferromagnetic", "kind_of_order_is_decided_in_this_method": true, "net_moment_μB_per_formula_unit": 0.0, "dimensions_of_bonding": 3, "is_polar": true, "nearest_neighbours_Å": {"Zn–S": 2.33, "Mn–S": 2.39}, "neighbours": {"Zn1, Zn2, Zn3 and Zn4": "4 S at 2.33 to 2.34 Å [ZnS₄ tetrahedron]", "Mn": "4 S (2 at 2.39 and 2 at 2.41 Å) [MnS₄ tetrahedron]", "S1 and S5": "3 Zn at 2.33 to 2.34 Å and 1 Mn at 2.41 Å", "S2": "2 Zn at 2.34 Å and 2 Mn at 2.39 Å", "S3 and S4": "4 Zn at 2.34 Å"}, "shortest_distances_of_other_pairs_Å": {"Zn–Zn": 3.8, "Mn–Mn": 3.82, "Zn–Mn": 3.82}, "lowest_mixture_of_other_formulas": [{"formula": "ZnS", "space_group": "F-43m", "share_of_atoms": 0.8, "formation_energy_eV_per_atom": -0.982, "structure_is_from": "the Materials Project"}, {"formula": "MnS", "space_group": "F-43m", "share_of_atoms": 0.2, "formation_energy_eV_per_atom": -1.12, "structure_is_from": "the Materials Project"}], "energy_above_that_mixture_meV_per_atom": 9}, "notes_on_the_results": {"notes": ["Through their 4 S, Zn1 and Zn4 each share corners with 9 Zn (Zn–S–Zn 109 to 112°) and 3 Mn. Through their 4 S, Zn2 and Zn3 each share corners with 10 Zn (Zn–S–Zn 109 to 112°) and 2 Mn. Through its 4 S, Mn shares corners with 10 Zn and 2 Mn (Mn–S–Mn 106°).", "The MnS in the mixture lies 45 meV per atom below its usual form, which is in space group Fm-3m (COD 9008675).", "Another structure of this formula, one from the Materials Project in space group P3m1, lies 1 meV per atom above the crystal, which counts as a tie, and has nearly the same volume.", "The relaxed crystal is itself among the listed phases, one built by analogy with a form of Zn₄MnSe₅.", "Without a U, the gap in r²SCAN of a compound with moments on an open d shell can be several times too narrow."]}, "run_times": {"relaxation_and_ground_state": ["The learned potential PET-OMat, first guess at the structure, which DFT may not use (10 atoms): 9 s on 4 vCPUs (Intel Xeon).", "r²SCAN single point, 6 runs (spin-polarised): from 11 s (10 atoms, 48 k-points, light settings) to 19 s (20 atoms, 24 k-points, light settings) on 4 vCPUs (AMD EPYC), summing to 92 s.", "r²SCAN single point, 3 runs (spin-polarised): from 11 s (20 atoms, 30 k-points, light settings) to 51 s (20 atoms, 120 k-points) on 16 vCPUs (AMD EPYC), summing to 76 s.", "r²SCAN relaxation, 2 runs (spin-polarised, 5 steps): 13 s (10 atoms, 48 k-points) and 20 s (20 atoms, 36 k-points) on 16 vCPUs (AMD EPYC).", "r²SCAN single point with band energies, 2 runs (20 atoms, 120 k-points, spin-polarised): 46 s (bands at 7 k-points) and 96 s (bands at 116 k-points) on 16 vCPUs.", "Together these used 74 vCPU-minutes."]}}